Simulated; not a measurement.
{"formula": "TlU2O6", "space_group": "Imma", "property": "refractive index and optical absorption", "method": {"name": "r²SCAN+U by independent particles, moved to HSE06's gap, without excitons, local fields, phonons or spin–orbit coupling", "program": "dft", "known_error": "We have no test on magnets, and in our tests on 54 other crystals with direct gaps over 1.2 eV, it missed the refractive index measured below the gap by 3% on average."}, "notes": ["In a magnet one shift for all transitions is crude, and those within an ion's own shell, which colour many such crystals, are missing. With Tl and uranium, spin–orbit coupling could lower the edge by anything from almost nothing to about 1.2 eV, and no value from this spectrum is corrected for that. If p, d or f levels of Tl and uranium form a band edge, spin–orbit coupling mixes them, which can brighten a weak or forbidden transition, though not one that parity forbids, and can shrink the spread between polarisations. r²SCAN+U misplaces the f levels of uranium, so the transitions from or to them are unreliable.", "Spin–orbit coupling, which is left out, splits a partly filled f shell, and may change the gap and this spectrum markedly.", "The onsets share the error of HSE06's gap. We have no test on such magnets, and in our tests on four magnetic dioxides of actinides HSE06 missed the measured gap by 0.3 eV on average.", "Coordinates of k are in the reciprocal axes of the conventional cell.", "The remaining notes are on the crystal's structure and ground state.", "The ground state's moments on uranium are the spins alone, without the orbital moments that spin–orbit coupling brings. The real moments on uranium, and their order, may be quite different, or they may vanish.", "In our tests on UO₂, CeO₂ and CeF₃, the gap in r²SCAN+U was about 1 to 3 eV too narrow (against the measured gaps in Chen and Kaltsoyannis, J. Phys. Chem. C 126, 11426, 2022; Lukens et al., Chemical Science, 2023; and Itoh et al., Journal of Luminescence, 2009).", "With spin–orbit coupling a gap in r²SCAN+U is usually too narrow, so it needn't be nearer the real one than the gap without.", "r²SCAN+U can choose the wrong magnetic order, or give one to a crystal that really has none.", "With a U, an order of the f orbitals can distort a crystal far more than it really does."], "caution": "The crystal's structure or ground state is in some doubt; see the notes after the results.", "structure": {"cell": {"a": 7.884, "b": 7.962, "c": 11.277}, "sites": [["Tl", "4e", 0, 0.25, 0.5522], ["U", "4a", 0, 0, 0], ["U", "4c", 0.25, 0.25, 0.25], ["O", "4e", 0, 0.25, 0.3239], ["O", "4e", 0, 0.25, 0.941], ["O", "16j", 0.188, 0.0613, 0.1204]], "relaxed_in": "r²SCAN+U (U = 1 eV on uranium)", "starting_structure": "a calculated one from the Alexandria database"}, "values": {"refractive_index_at_long_wavelengths": 2.03, "electronic_permittivity": 4.12, "refractive_index_at_589_nm": 2.1, "refractive_index_at_589_nm_by_polarisation": {"along a": 2.08, "along b": 2.1, "along c": 2.11}, "birefringence_at_long_wavelengths": 0.025, "birefringence_at_589_nm": 0.03, "abbe_number": 21, "onset_of_direct_absorption_at_1_per_μm_eV": 2.91, "onset_above_band_gap_eV": 0.03, "onset_of_direct_absorption_at_10_per_μm_eV": 4.4, "direct_absorption_at_589_nm_per_μm": 0, "efficiency_of_an_ideal_solar_cell_0.5_μm_thick_by_direct_absorption_percent": 1.9}, "ground_state": {"method": "r²SCAN+U", "program": "dft", "energy_above_hull_meV_per_atom": 56, "magnetic_order": "antiferromagnetic"}, "notes_on_the_results": {"notes": ["Every transition is moved up by 1.41 eV, which makes the least direct gap 2.88 eV, as in HSE06. That is also its band gap.", "The transition across r²SCAN+U's least direct gap, at the zone-boundary point k = (0.5, 0, 0.5), is forbidden or nearly so: its Kane energy 2|p|²/m is under 0.01 eV. No transition at that point up to 3.0 eV higher has a mean Kane energy of 1 eV.", "Some polarisation reaches 1 per μm at 2.89 eV, and each has done so by 3.00 eV. But they don't all reach it at once until 4.35 eV. By axis, it is first reached at 2.91 eV along a, 2.99 eV along b and 2.89 eV along c.", "Up to 10 eV, the mean ε₂, smoothed by 0.1 eV, has peaks of 3.0 at 4.7 eV and 6.1 at 7.9 eV.", "Sunlight (AM1.5G) offers 2.5 mA/cm² above the band gap of 2.88 eV, of which a film 500 nm thick on a mirror, with no reflection at its front, absorbs 0.8. With only the radiative loss of a perfect absorber with that gap, a film's efficiency would be 1.9%.", "The remaining notes are on the crystal's structure and ground state.", "The crystal's relaxation moved far from the starting structure.", "The crystal's relaxation began in space group Fd-3m with 18 atoms in the primitive cell, and didn't keep that symmetry."]}, "run_times": {"this_property": ["HSE06 single point with band energies, 2 runs (18 atoms, 3×3×3 k-mesh, spin-polarised): 3.9 min (bands at 5 k-points) and 5.5 min (bands at 6 k-points) on 16 vCPUs.", "PBEsol+U single point, 2 runs (18 atoms, 2×2×2 k-mesh, spin-polarised): 27 to 31 s each on 4 vCPUs (Intel Xeon).", "PBEsol+U search for the lowest filling of the orbitals (18 atoms, 2×2×2 k-mesh, spin-polarised, light settings): 3.4 min on 4 vCPUs (Intel Xeon).", "r²SCAN+U single point with independent-particle optics, 2 runs (18 atoms, 5×5×5 k-mesh, spin-polarised): 55 s (1 k-point for the optics, 74 empty bands) and 20 min (117 empty bands, k·p interpolation between the k-points) on 16 vCPUs (Intel Xeon).", "Together these used 8.4 vCPU-hours."]}}